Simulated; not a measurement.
{"formula": "CaPb2As2O6", "space_group": "C2/m", "property": "relaxed structure and formation energy", "method": {"name": "r²SCAN", "program": "dft", "known_error": "On oxides and halides in our tests, it missed measured formation enthalpies by 0.07 eV per atom and volumes by 1% on average. Its competing phases and elements may have used any of our builds. Put on one zero, their energies agreed within 0.13 meV per atom in nine of ten, but about one magnetic run in fifty ended in another state."}, "notes": ["A learned potential took the relaxation's first steps, and DFT finished it. No distortion of lower symmetry was looked for, except any that an order of spins or orbitals brings, so the crystal may be unstable against one.", "The values with spin–orbit coupling rest on a further run, with no atom moved. All the others leave it out. In our tests on four compounds of Pb, formation energies lay 0.12 eV per atom below measured enthalpies on average without the coupling, and 0.03 below with it.", "The hull is built from a list of measured and predicted phases of these elements, in the same method. Most of those were relaxed by a learned potential and then loosely by DFT, which in a few left the potential's cell as it was.", "Without spin–orbit coupling, which lowers free atoms of Tl, Pb, Bi and Po, the cohesive energy is too high.", "A label such as O1 counts that element's sites, in the structure's order.", "The formation energy is relative to fcc Ca, fcc Pb, black As (not its usual form) and O₂ molecules.", "Our list of phases has no other structure of this formula, so none was compared.", "The gap in r²SCAN is typically 20 to 30% too narrow, by our tests.", "With spin–orbit coupling a gap in r²SCAN is usually too narrow, so it needn't be nearer the real one than the gap without."], "structure": {"cell": {"a": 10.545, "b": 5.602, "c": 7.822, "beta": 129.24}, "sites": [["Ca", "2a", 0, 0, 0], ["Pb", "4i", 0.3997, 0, 0.5924], ["As", "4i", 0.2646, 0, 0.8667], ["O", "4i", 0.0646, 0, 0.7612], ["O", "8j", 0.2124, 0.2662, 0.2707]], "relaxed_in": "r²SCAN", "before_relaxation": {"source": "a calculated one from the Alexandria database", "space_group": "C2/m", "cell": {"a": 10.849, "b": 5.705, "c": 7.822, "beta": 128.69}, "sites": [["Ca", "2a", 0, 0, 0], ["Pb", "4i", 0.3929, 0, 0.5823], ["As", "4i", 0.2706, 0, 0.8751], ["O", "4i", 0.075, 0, 0.7729], ["O", "8j", 0.2076, 0.2661, 0.2682]]}}, "values": {"formation_energy_eV_per_atom": -1.7, "energy_above_hull_meV_per_atom": 30, "cohesive_energy_eV_per_atom": 4.47, "band_gap_eV": 2.36, "gap_is_direct": false, "least_direct_gap_eV": 2.4, "density_g_per_cm3": 6.5, "volume_Å3_per_atom": 16.27, "magnetic_order": "none", "formation_energy_with_spin_orbit_eV_per_atom": -1.646, "band_gap_with_spin_orbit_eV": 2.07, "least_direct_gap_with_spin_orbit_eV": 2.1, "dimensions_of_bonding": 3, "is_polar": false, "nearest_neighbours_Å": {"As–O": 1.71, "Ca–O": 2.36, "Pb–O": 2.42}, "neighbours": {"Ca": "6 O (2 at 2.36 and 4 at 2.39 Å) [CaO₆ octahedron, angles 77 to 103°]", "Pb": "4 O (2 at 2.42 and 2 at 2.48 Å), 1 Pb at 3.23 Å and 2 As at 3.24 and 3.39 Å [2 more O at 3.12 Å]", "As": "3 O (1 at 1.71 and 2 at 1.81 Å) and 2 Pb at 3.24 and 3.39 Å", "O1": "1 As at 1.71 Å and 1 Ca at 2.36 Å", "O2": "1 As at 1.81 Å, 1 Ca at 2.39 Å and 2 Pb at 2.42 and 2.48 Å"}, "shortest_distances_of_other_pairs_Å": {"Ca–Pb": 3.81}, "lowest_mixture_of_other_formulas": [{"formula": "Pb2As2O5", "space_group": "P2_1/c", "share_of_atoms": 0.455, "formation_energy_eV_per_atom": -1.354, "structure_is_from": "the Materials Project"}, {"formula": "Ca3(AsO4)2", "space_group": "R3", "share_of_atoms": 0.394, "formation_energy_eV_per_atom": -2.496, "structure_is_from": "the Materials Project"}, {"formula": "PbO", "space_group": "P4/nmm", "share_of_atoms": 0.101, "formation_energy_eV_per_atom": -1.248, "structure_is_from": "the Materials Project"}, {"formula": "Pb3As2", "space_group": "R-3m", "share_of_atoms": 0.051, "formation_energy_eV_per_atom": -0.115, "structure_is_from": "Alexandria"}], "energy_above_that_mixture_meV_per_atom": 30}, "notes_on_the_results": {"notes": ["Through its 6 O, Ca shares edges with 2 Pb, and corners with 4 Pb and 6 As. Through its 4 O, Pb shares edges with 1 Ca, 2 Pb and 1 As, and corners with 2 Ca and 2 As. Through its 3 O, As shares an edge with 1 Pb, and corners with 3 Ca and 2 Pb.", "No moments survive from a start with parallel spins.", "The band gap is indirect, from the zone-boundary point k = (1, 0, −0.5) to a point near k = (0.74, 0, −0.35). At their nearest, the two edges' k-points lie 0.16 Å⁻¹ apart. The least direct gap lies at a point near k = (0.78, 0, −0.36). Here k is in the reciprocal axes of the conventional cell."]}, "run_times": {"relaxation_and_ground_state": ["The learned potential PET-MAD, first guess at the structure, which DFT may not use (11 atoms): 14 s on 4 vCPUs (Intel Xeon).", "r²SCAN single point, 3 runs (11 atoms): from 11 s (36 k-points) to 30 s (245 k-points) on 4 vCPUs (Intel Xeon), summing to 53 s.", "r²SCAN relaxation (11 atoms, 48 k-points, 7 steps): 20 s on 4 vCPUs (Intel Xeon).", "r²SCAN single point with band energies (11 atoms, 48 k-points, bands at 107 k-points): 4 s on 16 vCPUs (AMD EPYC).", "r²SCAN single point with band energies, 2 runs (11 atoms, 48 k-points): 12 s (bands at 20 k-points) and 30 s (bands at 49 k-points) on 4 vCPUs (Intel Xeon).", "r²SCAN+SOC single point with band energies, 2 runs (11 atoms, 36 k-points): 4 s (bands at 13 k-points) and 12 s (with a search for the band edges over many further k-points) on 16 vCPUs.", "Together these used 14 vCPU-minutes."]}}